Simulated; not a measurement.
{"formula": "Mg3P2", "space_group": "Ia-3", "property": "point defect", "of": {"defect": "interstitial Li"}, "method": {"name": "HSE06 supercell at one k-point, with the atoms held where r²SCAN left them after a search in PBEsol, and corrected for its size", "program": "VASP 6.6.1, with our DFT code for the band gap and the permittivities, and pydefect 0.10.1 for the correction"}, "notes": ["Charges from +1 to −1 were calculated, in a supercell of 80 atoms whose images lie 12.0 Å apart. There, at one mean-value k-point, away from Γ, VASP relaxed eight defect structures with PBEsol, and then, with r²SCAN, the best at each charge that the defect held. A relaxation stops, often at its first step in the second functional, once it is predicted to gain under 4 meV more in the first or 8 meV in the second, and that gain is counted. One that runs out of steps may have up to 50 meV left. The size correction (after Kumagai and Oba) uses a static permittivity of 11.0.", "Only its likeliest places were calculated, so a lower one may have been missed. Only the nearest neighbours are listed, so longer bonds may be left out.", "A shallow level's depth isn't the hybrid's own, since the model takes its mass and permittivity from the study in r²SCAN.", "The remaining notes are on the crystal's structure and ground state.", "The gap in r²SCAN is typically 20 to 30% too narrow, by our tests."], "caution": "Some of these results are doubtful; see the notes after them.", "structure": {"cell": {"a": 12.011}, "sites": [["Mg", "48e", 0.1038, 0.1362, 0.6299], ["P", "8a", 0, 0, 0], ["P", "24d", 0.2737, 0, 0.25]], "relaxed_in": "r²SCAN", "starting_structure": "a measured one from the Crystallography Open Database"}, "values": {"host_band_gap_eV": 2.24, "stable_charges": [1, 0], "transition_levels": [{"charges": "+1/0", "above_valence_band_eV": 2.2, "below_conduction_band_eV": 0.04, "kind": "shallow donor"}]}, "ground_state": {"method": "r²SCAN", "program": "our DFT code", "energy_above_hull_meV_per_atom": 0, "magnetic_order": "none"}, "notes_on_the_results": {"notes": ["VASP then ran HSE06 on two of the defect's structures and on the perfect cell, with the atoms held. Those are the states that were stable in r²SCAN or might become so, and the hybrid hasn't tested any other charge. The valence-band top is the perfect cell's highest level, moved by r²SCAN's step from its k-point to the true top, and the gap of 2.2 eV is HSE06's by our DFT code.", "As the Fermi level rises through the gap, the defect's charge goes from +1 to 0. (+1/0) is shallow: no deeper state of its electron was found, and a hydrogen-like model with a calculated band mass of 0.35 free-electron masses binds it by roughly 0.04 eV. No negative state was found to be stable in the gap.", "Counting from the valence-band top, the study from r²SCAN's energies, in the same gap, has (+1/0) shallow, about 0.04 eV from the conduction-band bottom by a hydrogen-like model.", "At a charge of +1, it has 4 P at 2.60 to 2.65 Å and 6 Mg at 2.92 to 2.98 Å.", "In HSE06 some of the charge is in a band at a charge of 0, so that state is left out.", "These further numbers aren't settled. A state at a charge of 0 isn't counted, since some of the charge is in a band. If it is counted, then by HSE06's own states, at +1 and 0, (+1/0) lies 0.15 eV inside the conduction band. The energy of so spread an electron depends on the cell. At its one k-point, the perfect crystal's lowest empty level lies 0.46 eV above the conduction-band bottom, and the electron gains up to 0.08 eV by exchange with itself."], "on_the_method": {"known_error": "This sort of defect wasn't checked systematically, but donors' levels deeper than 0.1 eV were 0.3 eV from measured ones on average, and anion vacancies' 0.5 eV."}}, "run_times": {"this_property": ["Our DFT code, r²SCAN single point (40 atoms, 3×3×3 k-mesh): 14 s on 4 vCPUs (AMD EPYC).", "Our DFT code, HSE06 single point (40 atoms, 3×3×3 k-mesh): 93 s on 32 vCPUs (AMD EPYC).", "Our DFT code, r²SCAN single point with band energies (40 atoms, 3×3×3 k-mesh, bands at 4 k-points): 8 s on 16 vCPUs (AMD EPYC).", "Our DFT code, r²SCAN DFPT Γ-point phonons, permittivity and Born charges with their ground state (40 atoms, 3×3×3 k-mesh, further k-points of its own for the field's response): 2.4 min on 16 vCPUs (AMD EPYC).", "pydefect, finite-size charge corrections, 9 runs: 2 to 4 s each on 4 vCPUs, summing to 23 s.", "Its runs, timed or not, include those on the perfect crystal, and the semilocal search for the defect's structures."]}}